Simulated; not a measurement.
{"formula": "(N2H6)2(N2H5)2(P6O18)", "space_group": "P-1", "property": "orbital make-up of the electronic states", "method": {"name": "r²SCAN+rVV10, with Löwdin's projections of the states", "program": "our DFT code", "known_error": "In our tests on 61 crystals, our DFT code and VASP agreed within 0.05 eV on a centre and 1 point on a share nine times in ten, but another choice of orbitals often changes a share by 10 to 60% of itself, and typically moves a centre by 0.1 eV, or by 0.3 for an early metal's d and 0.7 for a metal's p."}, "notes": ["Our DFT code projects the states on free atoms' orbitals, made orthogonal by Löwdin's method, and our own script averages over energy, so counts and shares are approximate.", "A shell's centre is the mean energy of the middle 80% of its filled states, over all its element's atoms, and its marks are the means around their 10% and 90% points. Its count includes its share of the bonds, so a formally empty shell has one too.", "Energies are from the valence-band top, and states are counted down to −12 eV. A shell may have gaps between its marks, so its centre is a mean and needn't be a level. Weight in a distant band can pull a mark far out, and the centre too.", "The shares of the highest filled and the lowest empty state are means over any states that are degenerate with them. Those within 0.3 eV can differ, since a flatter band nearby can outweigh that state.", "The remaining notes are on the crystal's structure and ground state.", "In a crystal of molecules, the gap in r²SCAN+rVV10 was typically 35 to 45% narrower than by G₀W₀ in our tests."], "caution": "Some of these results are doubtful; see the notes after them.", "structure": {"cell": {"a": 7.857, "b": 8.075, "c": 8.433, "alpha": 78.31, "beta": 74.61, "gamma": 86.36}, "sites": [["P", "2i", 0.0383, 0.1893, 0.1487], ["P", "2i", 0.1616, 0.7109, 0.5385], ["P", "2i", 0.3064, 0.0051, 0.3026], ["O", "2i", 0.0011, 0.2908, 0.2996], ["O", "2i", 0.0911, 0.6661, 0.4054], ["O", "2i", 0.1285, 0.878, 0.8648], ["O", "2i", 0.1476, 0.0253, 0.2129], ["O", "2i", 0.1539, 0.2992, 0.0008], ["O", "2i", 0.2098, 0.9109, 0.4902], ["O", "2i", 0.3135, 0.6127, 0.5854], ["O", "2i", 0.3628, 0.1725, 0.3159], ["O", "2i", 0.4403, 0.8877, 0.2207], ["N", "2i", 0.1818, 0.2135, 0.7093], ["N", "2i", 0.3275, 0.5495, 0.1126], ["N", "2i", 0.3447, 0.2814, 0.5973], ["N", "2i", 0.3921, 0.7005, 0.9915], ["H", "2i", 0.0741, 0.2565, 0.6565], ["H", "2i", 0.1647, 0.2543, 0.825], ["H", "2i", 0.1861, 0.0818, 0.7377], ["H", "2i", 0.2433, 0.5877, 0.2141], ["H", "2i", 0.2555, 0.4856, 0.0602], ["H", "2i", 0.2968, 0.7652, 0.9366], ["H", "2i", 0.3388, 0.4151, 0.5839], ["H", "2i", 0.3618, 0.2445, 0.4808], ["H", "2i", 0.4353, 0.7802, 0.0541], ["H", "2i", 0.4457, 0.2315, 0.6528], ["H", "2i", 0.4963, 0.6669, 0.9002]], "relaxed_in": "r²SCAN+rVV10", "starting_structure": "a measured one from the Crystallography Open Database"}, "values": {"filled_shells": {"P 3p": {"electrons_per_atom": 1.2, "centre_eV": -5.8, "lower_mark_eV": -10.0, "upper_mark_eV": -2.1}, "O 2p": {"electrons_per_atom": 5.0, "centre_eV": -3.05, "lower_mark_eV": -7.5, "upper_mark_eV": -0.9}, "N 2p": {"electrons_per_atom": 3.8, "centre_eV": -6.26, "lower_mark_eV": -9.0, "upper_mark_eV": -0.8}, "H 1s": {"electrons_per_atom": 0.4, "centre_eV": -6.94, "lower_mark_eV": -9.0, "upper_mark_eV": -4.0}}, "shares_within_0.3_eV_of_the_valence_band_top_percent": {"N 2p": 74, "O 2p": 12, "H 1s": 4, "the rest": 9}, "shares_within_0.3_eV_of_the_conduction_band_bottom_percent": {"H 1s": 33, "N 2p": 4, "O 2p": 4, "P 3p": 1, "the rest": 59}, "shares_of_the_highest_filled_state_percent": {"N 2p": 76, "O 2p": 11, "H 1s": 4, "the rest": 9}, "shares_of_the_lowest_empty_state_percent": {"H 1s": 34, "N 2p": 3, "O 2p": 3, "the rest": 59}}, "ground_state": {"method": "r²SCAN+rVV10", "program": "our DFT code", "energy_above_hull_meV_per_atom": 108, "magnetic_order": "none"}, "notes_on_the_results": {"notes": ["What a shell has below the lowest energy that is counted, as in the 2s bands of N, O and F, is left out, so its count can be short. That limit may run through a band here, so the marks and centres of P 3p may depend on it.", "The rest of the states lies in shells that aren't named, such as most elements' outer s, or in no orbital, as between the atoms. At the conduction-band bottom it is so large that the named shells are a poor description."]}, "run_times": {"this_property": ["Our DFT code, r²SCAN+rVV10 single point with density of states (54 atoms, 4×4×4 k-mesh, 392-point k-mesh for the density of states): 2.9 min on 16 vCPUs (Intel Xeon)."]}}